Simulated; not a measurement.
{"formula": "V", "space_group": "Im-3m", "property": "surface energy and work function", "of": {"face": "(1 1 0)", "termination": "V, with V at 2.11 Å beneath it as cut"}, "method": {"name": "r²SCAN on a slab", "program": "dft", "known_error": "In our r²SCAN tests, work functions were 0.2 eV too low on average and up to 0.7 (37 faces of 16 crystals), and five elements' mean surface energies within 21% of measurement; compounds' are untested."}, "notes": ["The surface stress is rough: in our test on one face of a metal, it went from 0.8 to 1.9 N/m with the mesh and the thickness.", "The cut breaks 63.6 V–V (2.58 to 2.98 Å) bonds per nm², for the two new faces together.", "The slab is bare and stoichiometric. A learned potential (PET-OMat) chose its cut and starting positions, from which r²SCAN relaxed it. A reconstruction may have been missed, and no other thickness was tried."], "structure": {"cell": {"a": 2.982}, "sites": [["V", "2a", 0, 0, 0]], "relaxed_in": "r²SCAN", "starting_structure": "a measured one from the Crystallography Open Database", "slab": {"atoms": 7, "thickness_A": 14.8, "surface_cell": {"a": 2.58, "b": 2.58, "gamma": 109.5}}}, "values": {"surface_energy_J_per_m2": 2.65, "work_function_eV": 4.87, "tensile_surface_stress_averaged_over_directions_N_per_m": 1.5, "outer_atoms_move_out_from_slab_middle_A": {"V": -0.13}}, "measured": ["The measured work function is 4.3 ± 0.1 eV, at room temperature, by photoelectric yield, on a polycrystalline film (Eastman, Physical Review B, 1970).", "A measured value depends on the face, and on how clean and flat the surface was.", "Measured on V (bcc, Im-3m): mean surface energy 2.5 J/m².", "Measured on V (bcc, Im-3m): work function 4.3 eV (photoelectric emission).", "Measured on V (Im-3m): work function 4.1 eV.", "Measured on V (Im-3m): work function 4.11 eV (approximate, photoelectric threshold)."], "ground_state": {"method": "r²SCAN", "program": "dft", "energy_above_hull_meV_per_atom": 0, "magnetic_order": "none"}, "run_times": {"this_property": ["The learned potential PET-OMat, screening and relaxations of candidate slabs, 3 runs (at most 112 atoms): from 19 s (1 face) to 28 s (7 faces) on 16 vCPUs, summing to 68 s.", "r²SCAN relaxation in a fixed cell (7 atoms, 196 k-points, cell with vacuum, 4 steps): 27 s on 4 vCPUs (AMD EPYC).", "r²SCAN relaxation in a fixed cell, 3 runs (cell with vacuum): from 20 s (10 atoms, 169 k-points, 4 steps) to 6.9 min (26 atoms, 70 k-points, 7 steps) on 16 vCPUs, summing to 8.0 min.", "r²SCAN single point, 5 runs: from 20 s (1 atom, 13,671 k-points) to 29 s (10 atoms, 361 k-points, cell with vacuum) on 4 vCPUs, summing to 2.0 min.", "r²SCAN single point, 3 runs: from 22 s (2 atoms, 7,938 k-points) to 1.9 min (26 atoms, 147 k-points, cell with vacuum) on 16 vCPUs, summing to 2.7 min.", "Together these used 3.3 vCPU-hours.", "These runs were for 4 cuts of its faces together."]}}